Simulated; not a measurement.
{"formula": "MnSb2S4", "space_group": "Pnma", "property": "Mössbauer parameters", "of": {"nucleus": "121Sb"}, "method": {"name": "r²SCAN", "program": "dft", "known_error": "In our tests its isomer shifts missed 16 measured ones by 0.5 mm/s on average, and its quadrupole couplings missed 83 measured ones of various elements, three of them Sb's, by 10% in the median."}, "notes": ["The parameters are for atoms at rest. Velocities are for the γ ray of 37.13 keV. The coupling is eQVzz, for the ground level's tabulated quadrupole moment Q of −543 mb (Stone, IAEA, INDC(NDS)-0833, 2021). A site's number counts its element's sites in the structure's order.", "The hyperfine field rests on the calculated magnetic order, leaves out its orbital and dipolar parts, and isn't given as a value. At Sb in Pd₂MnSb it was 15% too large (Phys. Rev. C 13, OSTI 7362589).", "The isomer shift is against InSb, from the density at the nucleus by a straight line that is fitted to the measured shifts of 16 sites. In our tests that line put InSb itself at +0.47 mm/s, and not at zero. How well it ranks similar crystals hasn't been tested.", "Spin–orbit coupling is left out, which can move the gradients at and beside Sb. In our tests it moved some heavy elements' by next to nothing, and Bi's in Bi₂Se₃ by over half.", "The gradients are those of the magnetic state, whose order, uneven filling of the orbitals or slight distortion can give a site a gradient or an asymmetry that the structure's symmetry forbids.", "The remaining notes are on the crystal's structure and ground state.", "A real form can lie above another if it is made at high pressure or temperature. DFT can also misrank two forms, as r²SCAN puts rutile above anatase, and hcp Co above bcc.", "A non-collinear magnetic order, of which none was calculated, may be lower.", "r²SCAN can choose the wrong magnetic order, or give one to a crystal that really has none."], "caution": "The crystal's structure or ground state is in some doubt; see the notes after the results.", "structure": {"cell": {"a": 11.601, "b": 3.811, "c": 14.648}, "sites": [["Mn", "4c", 0.1838, 0.25, 0.1644], ["Sb", "4c", 0.0412, 0.25, 0.6183], ["Sb", "4c", 0.3583, 0.25, 0.4433], ["S", "4c", 0.0744, 0.25, 0.3149], ["S", "4c", 0.1964, 0.25, 0.7284], ["S", "4c", 0.2735, 0.25, 0.007], ["S", "4c", 0.4547, 0.25, 0.5948]], "relaxed_in": "r²SCAN", "starting_structure": "a measured one from the Crystallography Open Database"}, "values": {"sites": {"Sb1": {"isomer_shift_mm_per_s": -4.59, "quadrupole_coupling_mm_per_s": 11.47, "Vzz_1e21_V_per_m2": -26.2, "asymmetry": 0.08, "Vzz_axis": "at 35° to its shortest bond (to S)", "contact_hyperfine_field_T": null}, "Sb2": {"isomer_shift_mm_per_s": -6.32, "quadrupole_coupling_mm_per_s": 8.48, "Vzz_1e21_V_per_m2": -19.4, "asymmetry": 0.15, "Vzz_axis": "at 22° to its shortest bond (to S)", "contact_hyperfine_field_T": null}}, "mean_isomer_shift_mm_per_s": -5.45}, "ground_state": {"method": "r²SCAN", "program": "dft", "energy_above_hull_meV_per_atom": 12, "magnetic_order": "antiferromagnetic"}, "notes_on_the_results": {"notes": ["At Sb1 the calculation gives a contact hyperfine field of size 1.0 to 2.2 T.", "At Sb2 the calculation gives a contact hyperfine field of size 1.4 to 4.2 T.", "By Löwdin's projections, Sb1's valence shell holds 1.81 s and 2.46 p electrons, of which the p orbital along the axis of Vzz holds 0.97 electrons, and the two across it 0.74 each on average; Sb2's valence shell holds 1.87 s and 2.34 p electrons, of which the p orbital along the axis of Vzz holds 0.87 electrons, and the two across it 0.73 each on average. These counts move charge from anions to cations, so they compare only between sites with like neighbours, and to about 0.03 electron. In our tests such counts followed large changes of a gradient, but not always those of about 10%. In a few test crystals an s electron was worth about −19 mm/s of shift, and a p electron +1.", "The remaining notes are on the crystal's structure and ground state.", "Another structure of this formula, one from the Materials Project in space group C2/m, lies 9 meV per atom below the crystal.", "Without a U, the gap in r²SCAN of a compound with moments on an open d shell can be several times too narrow."]}, "run_times": {"this_property": ["r²SCAN single point with electric field gradients (56 atoms, 45 k-points, spin-polarised): 2.4 min on 16 vCPUs (AMD EPYC).", "r²SCAN single point (56 atoms, 45 k-points, spin-polarised): 3.5 min on 16 vCPUs (AMD EPYC).", "Together these used 94 vCPU-minutes."]}}